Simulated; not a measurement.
{"formula": "ScCo2Sn", "space_group": "P6_3/mmc", "property": "altermagnetism and spin splitting", "method": {"name": "r²SCAN", "program": "dft", "known_error": "Its classing of a given order agreed with a second analysis for all 137 antiferromagnets in our tests, so it is as sure as the calculated order and structure."}, "notes": ["In the calculated order, spins are parallel out to 2.25 Å, and opposed in 1/3 of the Co–Co pairs at 2.95 Å. The real crystal's pattern can be another.", "The values leave out spin–orbit coupling.", "The remaining notes are on the crystal's structure and ground state.", "r²SCAN puts the magnetic metals Cr, Fe and Co too low in energy beside many of their compounds, so one that has been made can seem unstable, most of all where that element is among its competing phases.", "r²SCAN can give a metal moments that are too large, or that the real one lacks, and can choose the wrong order."], "caution": "The crystal's structure or ground state is in some doubt; see the notes after the results.", "structure": {"cell": {"a": 4.393, "c": 7.506}, "sites": [["Sc", "2a", 0, 0, 0], ["Co", "4f", "1/3", "2/3", 0.6003], ["Sn", "2c", "1/3", "2/3", 0.25]], "relaxed_in": "r²SCAN", "starting_structure": "a calculated one from the Open Quantum Materials Database"}, "values": {"is_altermagnet": false, "largest_spin_moment_within_a_sphere_μB": 1.35, "best_other_order_less_best_altermagnet_meV_per_magnetic_atom": -137}, "measured": ["Measured on ScCo2Sn (Fm-3m): ordered moment 0.55 μB (for Co, magnetization at 5 K)."], "ground_state": {"method": "r²SCAN", "program": "dft", "energy_above_hull_meV_per_atom": 58, "magnetic_order": "antiferromagnetic"}, "notes_on_the_results": {"notes": ["It isn't an altermagnet, since a translation takes one spin's atoms to the other's, which makes the two spins' bands the same at every k-point. Of the orders that were searched, the best altermagnet lies 137 meV per Co higher. That compares the best order of each sort on the structure and k-points of the search's rougher runs, and so leaves out what each gains by relaxing.", "The remaining notes are on the crystal's structure and ground state.", "The crystal lies 58 meV per atom above another structure of this formula, a measured one (COD 1524743) in space group Fm-3m.", "In its magnetic order, a distortion strains the crystal by up to 0.7% and shifts atoms by up to 0.03 Å, which is averaged out in the structure that is given."]}}